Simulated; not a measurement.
{"formula": "YInSe3", "space_group": "R3m", "property": "Bader charges", "method": {"name": "r²SCAN+rVV10, with Bader's analysis of the density", "program": "our DFT code", "known_error": "In our tests on over 100 crystals, our DFT code's and VASP's mean charges of an element differed by 0.01 e in the median, and by about 0.3 e at most, in perchlorates, where our DFT code's match a calculation with all the electrons."}, "notes": ["Sites are numbered by element in the order of the structure's list, and are given only where an element's atoms differ by 0.05 e or more.", "A Bader charge is not an oxidation state: in a salt it's usually smaller, and in an alloy it also counts how the atoms share the space.", "Our own script averages the atoms' charges, and gives any maximum of the density on a bond between two like atoms of a non-metal or metalloid to those atoms."], "caution": "The crystal's structure or ground state is in some doubt; see the notes after the results.", "values": {"mean_charges_e": {"Y": 1.95, "In": 1.14, "Se": -1.03}, "charges_of_unlike_sites_e": {"Se1": -0.7, "Se2": -1.15, "Se3": -1.24}, "mean_basin_volumes_Å3": {"Y": 15.2, "In": 21.1, "Se": 35.9}}, "structure": {"cell": {"a": 4.14, "c": 29.108}, "sites": [["Y", "3a", 0, 0, 0], ["In", "3a", 0, 0, 0.4784], ["Se", "3a", 0, 0, 0.1835], ["Se", "3a", 0, 0, 0.3912], ["Se", "3a", 0, 0, 0.6182]], "relaxed_in": "r²SCAN+rVV10", "starting_structure": "a calculated one from the Alexandria database"}, "ground_state": {"method": "r²SCAN+rVV10", "program": "our DFT code", "energy_above_hull_meV_per_atom": 27, "magnetic_order": "none"}, "notes_on_the_results": {"notes": ["The remaining notes are on the crystal's structure and ground state.", "At its size, the gap in r²SCAN+rVV10 is typically 20 to 40% too narrow, by our tests, and can be under half the real one."]}, "run_times": {"this_property": ["Our DFT code, r²SCAN+rVV10 single point with Bader charges (5 atoms, 338 k-points): 22 s on 4 vCPUs (AMD EPYC)."]}}